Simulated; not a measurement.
{"formula": "MgMo2O7", "space_group": "P2_1/c", "property": "electronic permittivity and Born charges", "method": {"name": "HSE06 perturbation theory, with the ions held, on the structure from r²SCAN", "program": "dft", "known_error": "In our tests of HSE06 on 19 crystals without moments, the electronic permittivity was typically 2% from the measured one, and at worst 35% too low."}, "notes": ["The indices and the reflectance, at normal incidence, hold well below the gap and above the vibrations, and the polarisability is by Clausius and Mossotti's relation. A single permittivity is a mean over directions, and the single index and the reflectance follow from the mean electronic permittivity. The principal indices are listed lowest first, and the birefringence is their spread.", "Tensors have x along a and y in the plane of a and b, and a Born tensor is that of the atom at its site's listed position, with a row for each direction of the field. An element's sites are numbered in the structure's order.", "The structure's stability wasn't tested in HSE06.", "The remaining notes are on the crystal's structure and ground state.", "In a wide-gap oxide of Ti, V, Nb, Ta, Mo or W, the gap in r²SCAN is typically 0 to 15% below the measured edge of absorption, by our tests."], "values": {"electronic_permittivity": 2.9, "refractive_index": 1.7, "principal_refractive_indices": [1.669, 1.674, 1.764], "birefringence": 0.094, "reflectance_below_the_gap": 0.068, "electronic_polarisability_Å3_per_formula_unit": 14.7, "electronic_permittivity_tensor": [[3.11, 0, 0.03], [0, 2.79, 0], [0.03, 0, 2.81]], "born_charges_e": [{"site": "Mg", "mean": 2.92, "tensor": [[2.87, 0.04, 0.43], [-0.17, 3.16, 0.28], [-0.08, 0.06, 2.71]]}, {"site": "Mo1", "mean": 4.12, "tensor": [[4.86, 0, 0.1], [0.01, 3.71, -0.07], [-0.08, -0.21, 3.8]]}, {"site": "Mo2", "mean": 4.19, "tensor": [[4.86, -0.09, -0.09], [-0.21, 3.63, 0.3], [0.43, -0.16, 4.08]]}, {"site": "O1", "mean": -1.43, "tensor": [[-0.88, -0.02, -0.47], [-0.03, -0.72, -0.07], [-0.25, -0.09, -2.68]]}, {"site": "O2", "mean": -1.9, "tensor": [[-1.62, -0.95, -0.55], [-0.87, -2.25, -0.79], [-0.43, -0.78, -1.81]]}, {"site": "O3", "mean": -1.5, "tensor": [[-1.38, 0.95, -0.23], [0.85, -2.22, 0.42], [-0.12, 0.29, -0.89]]}, {"site": "O4", "mean": -1.64, "tensor": [[-1.41, 0.93, 0.41], [0.82, -1.98, -0.78], [0.56, -0.79, -1.54]]}, {"site": "O5", "mean": -1.47, "tensor": [[-1.29, -0.9, 0.25], [-0.86, -2.26, 0.58], [0.21, 0.39, -0.85]]}, {"site": "O6", "mean": -1.09, "tensor": [[-0.61, 0.07, 0.28], [0.07, -0.61, -0.34], [0.16, -0.31, -2.05]]}, {"site": "O7", "mean": -2.21, "tensor": [[-5.4, -0.07, -0.12], [-0.04, -0.47, 0.07], [-0.4, -0.01, -0.75]]}]}, "structure": {"cell": {"a": 8.139, "b": 5.707, "c": 15.036, "beta": 114.98}, "sites": [["Mg", "4e", 0.0145, 0.1273, 0.4101], ["Mo", "4e", 0.2468, 0.6262, 0.3633], ["Mo", "4e", 0.2915, 0.134, 0.1276], ["O", "4e", 0.1103, 0.6134, 0.2388], ["O", "4e", 0.1391, 0.1342, 0.565], ["O", "4e", 0.1769, 0.6303, 0.5966], ["O", "4e", 0.1945, 0.1085, 0.9217], ["O", "4e", 0.1975, 0.619, 0.9089], ["O", "4e", 0.3533, 0.1753, 0.2495], ["O", "4e", 0.4928, 0.6274, 0.3908]], "relaxed_in": "r²SCAN", "starting_structure": "a measured one from the Crystallography Open Database"}, "ground_state": {"method": "r²SCAN", "program": "dft", "energy_above_hull_meV_per_atom": 6, "magnetic_order": "none"}, "run_times": {"this_property": ["HSE06 single point (40 atoms, 4 k-points): 1.7 min on 16 vCPUs (Intel Xeon).", "HSE06 DFPT permittivity and Born charges with their ground state (40 atoms, 4 k-points): 12 min on 16 vCPUs (Intel Xeon).", "Together these used 3.6 vCPU-hours."]}}